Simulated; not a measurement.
{"formula": "Cu3VS4", "space_group": "P-43m", "property": "Seebeck coefficient against doping and temperature", "of": {"carriers": "electrons"}, "method": {"name": "Boltzmann equation at a constant relaxation time, on r²SCAN's bands with spin–orbit coupling", "program": "The DFT code and BoltzTraP2 26.3.1"}, "notes": ["BoltzTraP2 interpolated the bands from 66 k-points that symmetry leaves distinct, and misses further points near the edges by about 1 meV.", "Each mass is that of one parabolic band with as many electrons and the same conductivity or Seebeck coefficient. Those are of the electrons alone, and count the undoped crystal's own among them.", "While one sign of carrier conducts, the coefficient depends on how the relaxation time changes with energy, and not on its length. The second set of values has scattering in proportion to the density of states, which in doped crystals missed measurements by more, nearly always falling short, and sometimes had the wrong sign.", "Doping only moves the Fermi level in the static crystal's bands, which is crude at 10²¹ per cm³. Phonon drag and polarons are left out, and whether the crystal can be so doped or so heated isn't calculated.", "The remaining notes are on the crystal's structure and ground state.", "r²SCAN puts Cu's and Ag's filled d levels too high, so such a compound's gap is typically 0.6 to 1.1 eV too narrow, and can close."], "caution": "Some of these results are doubtful; see the notes after them.", "structure": {"cell": {"a": 5.375}, "sites": [["Cu", "3c", 0, 0.5, 0.5], ["V", "1b", 0.5, 0.5, 0.5], ["S", "4e", 0.2632, 0.2632, 0.2632]], "relaxed_in": "r²SCAN", "starting_structure": "a measured one from the Crystallography Open Database"}, "values": {"net_doping_per_cm3": [1e+18, 1e+19, 1e+20, 1e+21], "seebeck_coefficient_microvolt_per_K": {"300 K": [-679, -481, -286, -117], "600 K": [-773, -574, -377, -188], "900 K": [-106, -607, -426, -232]}, "seebeck_coefficient_with_scattering_by_density_of_states_microvolt_per_K": {"300 K": [-612, -414, -221, -51], "600 K": [-705, -508, -310, -122], "900 K": [359, -514, -369, -178]}, "conductivity_over_relaxation_time_1e18_per_ohm_m_s": {"300 K": [0.012, 0.12, 1.2, 10], "600 K": [0.008, 0.08, 0.79, 6.9], "900 K": [0.011, 0.056, 0.55, 5.0]}, "undoped_seebeck_coefficient_microvolt_per_K": {"600 K": 601, "900 K": 495}, "undoped_seebeck_coefficient_with_scattering_by_density_of_states_microvolt_per_K": {"600 K": 894, "900 K": 633}, "undoped_conductivity_over_relaxation_time_1e18_per_ohm_m_s": {"600 K": 0.00017, "900 K": 0.014}, "undoped_carriers_of_each_sign_per_cm3": {"600 K": 4900000000000000.0, "900 K": 4.7e+17}, "fermi_level_above_the_conduction_band_bottom_eV": {"300 K": [-0.14, -0.08, -0.02, 0.07], "600 K": [-0.35, -0.23, -0.11, 0.02], "900 K": [-0.58, -0.41, -0.23, -0.04]}, "conductivity_mass_in_electron_masses": {"300 K": [2.3, 2.3, 2.3, 2.8], "600 K": [3.5, 3.5, 3.6, 4.1], "900 K": [5.1, 5.1, 5.1, 5.6]}, "seebeck_mass_in_electron_masses": {"300 K": [4.2, 4.2, 4.2, 4.4], "600 K": [4.3, 4.3, 4.3, 4.3], "900 K": [4.3, 4.3, 4.3, 4.2]}, "highest_power_factor_over_relaxation_time_1e10_W_per_m_K2_s": {"300 K": 15, "600 K": 24, "900 K": 27}, "doping_at_that_power_factor_per_cm3": {"300 K": 5e+20, "600 K": 1e+21, "900 K": 1e+21}, "seebeck_coefficient_at_that_power_factor_microvolt_per_K": {"300 K": -157, "600 K": -188, "900 K": -232}, "gap_of_these_bands_eV": 1.16}, "ground_state": {"method": "r²SCAN", "program": "dft", "energy_above_hull_meV_per_atom": 0, "magnetic_order": "none"}, "notes_on_the_results": {"notes": ["The undoped crystal's own electrons and holes change the coefficient by 10 μV/K or more up to 10¹⁹ per cm³ at 900 K, and the second set's often at heavier doping and lower temperature too. Those values hang on the gap, and on giving electrons and holes the same relaxation time. r²SCAN usually makes a gap too narrow. HSE06 gives these bands a gap of 2.01 eV.", "The bands have a gap of 1.16 eV, against a gap of 1.19 eV without spin–orbit coupling.", "Within 0.3 eV of their bottom, the conduction bands have minima at X (3 valleys) and at Γ (one valley, 0.12 eV higher). Valleys with a barrier of under 15 meV between them count as one.", "The undoped values hang on the gap, and the coefficient above all on the assumption that electrons and holes have the same relaxation time. At 600 K they hold only for a perfect crystal, since a real one's defects can outnumber so few carriers. At 600 K the coefficient can be tens of μV/K off, since the sums count no state over 18 kT from the Fermi level. At 300 K the gap is too wide for the sums to give them.", "The highest power factor is sought among the dopings of 10¹⁷ to 10²¹ per cm³ that give the coefficient the carriers' own sign, and leave the Fermi level within 0.5 eV of the gap. At 600 and 900 K it is still rising at one of those limits."], "on_the_method": {"known_error": "In our only tests with gaps over 1 eV in r²SCAN, on three oxides and TiCoSb, whose gaps reach 2.2 eV, it fell short of all 14 measured coefficients, typically by a third."}}, "run_times": {"this_property": ["r²SCAN+SOC single point with band energies, 2 runs (8 atoms, 54 k-points): 19 s (bands at 11 k-points) and 21 s (bands at 19 k-points) on 4 vCPUs (AMD EPYC).", "r²SCAN+SOC single point with band energies (8 atoms, 54 k-points, bands at 76 k-points): 17 s on 16 vCPUs (AMD EPYC).", "BoltzTraP2, band interpolation and Boltzmann transport (8 atoms, 16 bands, 66 irreducible k-points): 6 s on 4 vCPUs (AMD EPYC).", "BoltzTraP2, band interpolation and search for valleys (8 atoms, 16 bands, 66 irreducible k-points): 2 s on 4 vCPUs (AMD EPYC).", "Together these used 7.7 vCPU-minutes."]}}